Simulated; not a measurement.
{"formula": "Pd2AgSn8", "space_group": "C2/m", "property": "Mössbauer parameters", "of": {"nucleus": "119Sn"}, "method": {"name": "r²SCAN", "program": "dft", "known_error": "In our tests its isomer shifts missed 27 measured ones by 0.12 mm/s on average, and its splittings were typically a quarter off, and too large for tin(II)."}, "notes": ["The parameters are for atoms at rest. Velocities are for the γ ray of 23.87 keV. The splitting has the sign of eQVzz, for the excited level's tabulated quadrupole moment Q of −132 mb (Stone, IAEA, INDC(NDS)-0833, 2021). A site's number counts its element's sites in the structure's order.", "The isomer shift is against CaSnO₃ or SnO₂, from the density at the nucleus by a straight line that is fitted to the measured shifts of 27 sites. How well it ranks similar crystals hasn't been tested.", "Spin–orbit coupling is left out, which can move the gradients at and beside Sn. In our tests it moved some heavy elements' by next to nothing, and Bi's in Bi₂Se₃ by over half.", "The remaining notes are on the crystal's structure and ground state.", "r²SCAN puts grey tin, the reference for Sn, about 0.1 eV per atom too far below white tin, the metal (against the real difference in Mehl et al., arXiv:2010.07168). So a metal's formation energy can be about 0.1 eV too high for each Sn atom, as our fit to measured intermetallics also finds, with a wide scatter. That changes its energy above the hull only where elemental Sn is a competing phase."], "values": {"sites": {"Sn1": {"isomer_shift_mm_per_s": 2.48, "quadrupole_splitting_mm_per_s": 0.83, "Vzz_1e21_V_per_m2": -9.22, "asymmetry": 0.75, "Vzz_axis": "at 90° to its shortest bond (to Ag)"}, "Sn2": {"isomer_shift_mm_per_s": 2.53, "quadrupole_splitting_mm_per_s": -1.11, "Vzz_1e21_V_per_m2": 12.9, "asymmetry": 0.52, "Vzz_axis": "at 76° to its shortest bond (to Pd)"}, "Sn3": {"isomer_shift_mm_per_s": 2.45, "quadrupole_splitting_mm_per_s": 0.7, "Vzz_1e21_V_per_m2": -8.16, "asymmetry": 0.43, "Vzz_axis": "towards a neighbouring Pd"}}, "mean_isomer_shift_mm_per_s": 2.48}, "structure": {"cell": {"a": 8.636, "b": 10.988, "c": 5.828, "beta": 104.03}, "sites": [["Pd", "4g", 0, 0.3127, 0], ["Ag", "2c", 0, 0, 0.5], ["Sn", "4h", 0, 0.2623, 0.5], ["Sn", "4i", 0.3271, 0, 0.7406], ["Sn", "8j", 0.2178, 0.1363, 0.1616]], "relaxed_in": "r²SCAN", "starting_structure": "a calculated one from the Alexandria database"}, "ground_state": {"method": "r²SCAN", "program": "dft", "energy_above_hull_meV_per_atom": 136, "magnetic_order": "none"}, "notes_on_the_results": {"notes": ["By Löwdin's projections, Sn1's valence shell holds 1.57 s and 2.50 p electrons, of which the p orbital along the axis of Vzz holds 0.85 electrons, and the two across it 0.82 each on average; Sn2's valence shell holds 1.64 s and 2.47 p electrons, of which the p orbital along the axis of Vzz holds 0.71 electrons, and the two across it 0.88 each on average; Sn3's valence shell holds 1.54 s and 2.46 p electrons, of which the p orbital along the axis of Vzz holds 0.86 electrons, and the two across it 0.80 each on average. These counts move charge from anions to cations, so they compare only between sites with like neighbours, and to about 0.03 electron. In our tests an imbalance of under 0.2 electron followed the gradient poorly. In a few test crystals an s electron was worth about +3.6 mm/s of shift, and a p electron −0.4."]}, "run_times": {"this_property": ["r²SCAN single point with electric field gradients, 2 runs (11 atoms): 16 s (360 k-points) and 32 s (768 k-points) on 16 vCPUs (AMD EPYC).", "r²SCAN single point (11 atoms, 360 k-points): 24 s on 16 vCPUs (AMD EPYC).", "Together these used 19 vCPU-minutes."]}}